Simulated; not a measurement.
{"formula": "Sr2LaF7", "space_group": "P3m1", "property": "Bader charges", "method": {"name": "r²SCAN, with Bader's analysis of the density", "program": "our DFT code", "known_error": "In our tests on over 100 crystals, our DFT code's and VASP's mean charges of an element differed by 0.01 e in the median, and by about 0.3 e at most, in perchlorates, where our DFT code's match a calculation with all the electrons."}, "notes": ["Sites are numbered by element in the order of the structure's list, and are given only where an element's atoms differ by 0.05 e or more.", "A Bader charge is not an oxidation state: in a salt it's usually smaller, and in an alloy it also counts how the atoms share the space.", "Our own script averages the atoms' charges, and gives any maximum of the density on a bond between two like atoms of a non-metal or metalloid to those atoms.", "The remaining notes are on the crystal's structure and ground state.", "The gap of a halide in r²SCAN is typically 25 to 35% too narrow, by our tests."], "structure": {"cell": {"a": 4.104, "c": 10.17}, "sites": [["Sr", "1a", 0, 0, 0], ["Sr", "1b", "1/3", "2/3", 0.3318], ["La", "1c", "2/3", "1/3", 0.6493], ["F", "1a", 0, 0, 0.2393], ["F", "1a", 0, 0, 0.5213], ["F", "1a", 0, 0, 0.7627], ["F", "1b", "1/3", "2/3", 0.0791], ["F", "1b", "1/3", "2/3", 0.6272], ["F", "1c", "2/3", "1/3", 0.4062], ["F", "1c", "2/3", "1/3", 0.901]], "relaxed_in": "r²SCAN", "starting_structure": "a calculated one from the Alexandria database"}, "values": {"mean_charges_e": {"Sr": 1.73, "La": 2.39, "F": -0.84}, "charges_of_unlike_sites_e": {"F1": -0.86, "F2": -0.83, "F3": -0.83, "F4": -0.86, "F5": -0.79, "F6": -0.83, "F7": -0.85}, "mean_basin_volumes_Å3": {"Sr": 16.4, "La": 16.8, "F": 14.0}}, "ground_state": {"method": "r²SCAN", "program": "our DFT code", "energy_above_hull_meV_per_atom": 46, "magnetic_order": "none"}, "run_times": {"this_property": ["Our DFT code, r²SCAN single point with Bader charges (10 atoms, 243 k-points): 11 s on 4 vCPUs (AMD EPYC)."]}}